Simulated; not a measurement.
{"formula": "Li3SrVN3", "space_group": "R-3", "property": "spin–orbit splittings at the band edges", "method": {"name": "r²SCAN with spin–orbit coupling", "program": "dft", "known_error": "In our tests on 11 semiconductors with no atom heavier than tellurium, r²SCAN's split-off energies were typically 5% under the measured ones (in Carrier and Wei, arXiv:cond-mat/0403409), while its gaps are usually too narrow, and its spin splittings have had only one test against measurement (Sakano et al., arXiv:1205.3005)."}, "notes": ["The bands, and so the gap, were made self-consistent with spin–orbit coupling, with no atom moved.", "The crystal has an inversion, which with time reversal keeps every level twofold, so no band's spins are split.", "Coordinates of k are in the reciprocal axes of the conventional cell.", "The remaining notes are on the crystal's structure and ground state.", "The gap in r²SCAN is typically 20 to 30% too narrow, by our tests."], "structure": {"cell": {"a": 5.889, "c": 19.245}, "sites": [["Li", "18f", 0.0288, 0.3997, 0.3683], ["Sr", "6c", 0, 0, 0.1606], ["V", "6c", 0, 0, 0.4306], ["N", "18f", 0.0041, 0.2952, 0.5916]], "relaxed_in": "r²SCAN", "starting_structure": "a calculated one from the Open Quantum Materials Database"}, "values": {"r²SCAN_gap_without_the_coupling_eV": 2.52, "r²SCAN_gap_with_the_coupling_eV": 2.52, "valence_top_at": "zone-boundary point k = (0.5, 0, 0.5)", "conduction_bottom_at": "Γ", "valence_spin_splitting_meV": 0, "valence_spin_splitting_coefficient_α_eV_Å": 0, "conduction_spin_splitting_meV": 0, "conduction_spin_splitting_coefficient_α_eV_Å": 0}, "ground_state": {"method": "r²SCAN", "program": "dft", "energy_above_hull_meV_per_atom": 16, "magnetic_order": "none"}, "notes_on_the_results": {"notes": ["Without the coupling, neither edge is a threefold level that lies clear of the other bands, so no split-off energy is given."]}, "run_times": {"this_property": ["r²SCAN+SOC single point with band energies (16 atoms, 4×4×4 k-mesh, with a search for the band edges over many further k-points): 10 s on 16 vCPUs (Intel Xeon)."]}}